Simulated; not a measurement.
{"formula": "CrBr3", "space_group": "R-3", "property": "the optical frequencies, with the atoms that move in each", "method": {"name": "lattice dynamics at Γ, starting from the crystal as relaxed in BLYP", "program": "our DFT code", "run_in": "BLYP", "as_run": ["Our DFT code calculated the vibrations at Γ by perturbation theory in BLYP, for the relaxed crystal, in its magnetic order."], "in_general": "The harmonic frequencies at the zone centre of the primitive cell are calculated in the ground state's own method and magnetic order, for a metal or an insulator. They leave out the longitudinal shift, anharmonicity and the rest of the zone, so they can't show that a crystal is stable. Against 15 or more crystals' measurements, r²SCAN's and HSE06's highest frequency was typically 2 or 3% off, more if soft. Our DFT code gives the force constants, or VASP the forces on displaced atoms, from which our own scripts take them. The scripts impose the crystal's symmetry and the acoustic sum rule, and find the modes.", "caveats": ["It is sometimes given in P3, a subgroup of this structure's R-3."]}, "notes": ["Our DFT code calculated the vibrations at Γ by perturbation theory in BLYP, for the relaxed crystal, in its magnetic order."], "caution": "Some of these results are doubtful; see the notes after them.", "values": {"lowest_optical_vibration_at_Γ_in_cm⁻¹": 61, "highest_vibration_at_Γ_without_the_longitudinal_shift_in_cm⁻¹": 276}, "structure": {"cell": {"a": 6.604, "c": 33.971}, "sites": [["Cr", "6c", 0, 0, 0.1667], ["Br", "18f", -0.0297, 0.3036, 0.1238]], "relaxed_in": "BLYP", "starting_structure": "a measured one from the Crystallography Open Database"}, "notes_on_the_results": {"notes": ["Optical vibrations at Γ in cm⁻¹, each with the element that has the largest share of its kinetic energy: 61 (×2, 100% Br), 68 (98% Br), 86 (100% Br), 95 (×2, 97% Br), 111 (77% Br), 124 (×2, 97% Br), 134 (×2, 100% Br), 137 (×2, 89% Br), 161 (100% Br), 163 (100% Br), 196 (77% Cr), 214 (×2, 79% Cr), 241 (×2, 86% Cr), 276 (80% Cr). In a polar crystal these are the transverse frequencies.", "Each element's frequency in cm⁻¹, if one of its atoms moved in every primitive cell, all in step, with the other atoms held, as a root mean square over sites and directions: Cr 212 and Br 120. The root mean square of all the frequencies at Γ, with the three acoustic ones as zero, is 148 cm⁻¹."], "on_the_method": {"caveats": ["Its layers, chains or molecules are all but unbound in this functional, so its volume probably depends on where the relaxation stopped."]}}, "run_times": {"this_calculation": ["Our DFT code, BLYP DFPT Γ-point phonons with their ground state (8 atoms, 64 k-points, spin-polarised): 49 s on 16 vCPUs (AMD EPYC)."]}}